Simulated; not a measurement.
{"formula": "C15H12N2O", "space_group": "P2_1", "property": "orbital make-up of the electronic states", "method": {"name": "r²SCAN+rVV10, with Löwdin's projections of the states", "program": "our DFT code", "known_error": "In our tests on 61 crystals, our DFT code and VASP agreed within 0.05 eV on a centre and 1 point on a share nine times in ten, but another choice of orbitals often changes a share by 10 to 60% of itself, and typically moves a centre by 0.1 eV, or by 0.3 for an early metal's d and 0.7 for a metal's p."}, "notes": ["Our DFT code projects the states on free atoms' orbitals, made orthogonal by Löwdin's method, and our own script averages over energy, so counts and shares are approximate.", "A shell's centre is the mean energy of the middle 80% of its filled states, over all its element's atoms, and its marks are the means around their 10% and 90% points. Its count includes its share of the bonds, so a formally empty shell has one too.", "What a shell has below the lowest energy that is counted, as in the 2s bands of N, O and F, is left out, so its count can be short.", "Energies are from the valence-band top, and states are counted down to −12 eV. A shell may have gaps between its marks, so its centre is a mean and needn't be a level. Weight in a distant band can pull a mark far out, and the centre too.", "The shares of the highest filled and the lowest empty state are means over any states that are degenerate with them. Those within 0.3 eV can differ, since a flatter band nearby can outweigh that state.", "The rest of the states lies in shells that aren't named, such as most elements' outer s, or in no orbital, as between the atoms.", "The remaining notes are on the crystal's structure and ground state.", "In a crystal of molecules, the gap in r²SCAN+rVV10 was typically 35 to 45% narrower than by G₀W₀ in our tests."], "values": {"filled_shells": {"C 2p": {"electrons_per_atom": 2.8, "centre_eV": -4.95, "lower_mark_eV": -9.5, "upper_mark_eV": -1.0}, "H 1s": {"electrons_per_atom": 0.7, "centre_eV": -5.9, "lower_mark_eV": -9.8, "upper_mark_eV": -3.3}, "O 2p": {"electrons_per_atom": 4.6, "centre_eV": -3.79, "lower_mark_eV": -7.2, "upper_mark_eV": -1.1}, "N 2p": {"electrons_per_atom": 3.4, "centre_eV": -4.49, "lower_mark_eV": -9.9, "upper_mark_eV": -0.8}}, "shares_within_0.3_eV_of_the_valence_band_top_percent": {"C 2p": 68, "N 2p": 27, "O 2p": 2, "H 1s": 1, "the rest": 1}, "shares_within_0.3_eV_of_the_conduction_band_bottom_percent": {"C 2p": 74, "O 2p": 18, "H 1s": 3, "the rest": 3}, "shares_of_the_highest_filled_state_percent": {"C 2p": 61, "N 2p": 36, "O 2p": 2, "H 1s": 1, "the rest": 1}, "shares_of_the_lowest_empty_state_percent": {"C 2p": 74, "O 2p": 18, "H 1s": 3, "the rest": 4}}, "structure": {"cell": {"a": 4.99, "b": 11.004, "c": 10.233, "beta": 97.59}, "sites": [["C", "2a", 0.0074, 0, 0.4851], ["C", "2a", 0.0243, 0.8365, 0.8967], ["C", "2a", 0.0332, 0.1764, 0.331], ["C", "2a", 0.0581, 0.915, 1.0037], ["C", "2a", 0.1091, 0.405, 0.8985], ["C", "2a", 0.1763, 0.2468, 0.1122], ["C", "2a", 0.2238, 0.1645, 0.2272], ["C", "2a", 0.2652, 0.6273, 0.249], ["C", "2a", 0.2733, 0.7197, 0.344], ["C", "2a", 0.3078, 0.3154, 0.9058], ["C", "2a", 0.341, 0.2364, 0.012], ["C", "2a", 0.3384, 0.1298, 0.5383], ["C", "2a", 0.3443, 0.0352, 0.6319], ["C", "2a", 0.4555, 0.5347, 0.2591], ["C", "2a", 0.4728, 0.7233, 0.4523], ["H", "2a", 0.0144, 0.2721, 0.3593], ["H", "2a", 0.0844, 0.4665, 0.8152], ["H", "2a", 0.1047, 0.6283, 0.1664], ["H", "2a", 0.1704, 0.648, 0.7111], ["H", "2a", 0.1492, 0.8477, 0.8188], ["H", "2a", 0.1738, 0.4627, 0.5704], ["H", "2a", 0.1193, 0.7897, 0.333], ["H", "2a", 0.2146, 0.9838, 0.0109], ["H", "2a", 0.4365, 0.3077, 0.8288], ["H", "2a", 0.4463, 0.4633, 0.1856], ["H", "2a", 0.4962, 0.1669, 0.0196], ["H", "2a", 0.4751, 0.7944, 0.5258], ["O", "2a", 0.4072, 0.0901, 0.2397], ["N", "2a", 0.1194, 0.1047, 0.446], ["N", "2a", 0.1344, 0.9549, 0.5949]], "relaxed_in": "r²SCAN+rVV10", "starting_structure": "a measured one from the Crystallography Open Database"}, "ground_state": {"method": "r²SCAN+rVV10", "program": "our DFT code", "energy_above_hull_meV_per_atom": 196, "magnetic_order": "none"}, "run_times": {"this_property": ["Our DFT code, r²SCAN+rVV10 single point with density of states (60 atoms, 45 k-points, 330-point k-mesh for the density of states): 4.5 min on 16 vCPUs (Intel Xeon)."]}}